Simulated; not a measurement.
{"material": "amorphous Ta₈₇Si₁₃ oxide", "family": "amorphous high-κ oxides", "design": {"base": "Ta", "second": "Si", "second_percent": 13, "third": null, "third_percent": 0, "fourth": null, "fourth_percent": 0, "nitrogen": 0}, "nominal_atomic_percent": {"O": 70.89, "Si": 3.78, "Ta": 25.33}, "method": "One cell of this glass, which learned potentials quenched from the melt and DFT then relaxed. One cell's values scatter about the glass's. Springs kept the hot anions from pairing. So fast a quench leaves more disorder than a real glass has, and the composition may really crystallise or unmix. VASP then calculated the cells in r²SCAN+rVV10 at one k-point, without spin. A cell counts as relaxed if no force is over 0.15 eV/Å. A learned potential proposes how the ions follow a strain or a field, and directions in which it slides are pinned. That can leave one cell's modulus a fifth too high. The moduli are Voigt's averages, an upper bound. Neighbours are counted within 1.32 times the cation's usual distance to its three nearest anions, and their means are over the cations. The mean bond length averages each kind of bond's median. The formation energy is from the elements' crystals and molecules, whose runs had their own cutoff and k-meshes, with no correction. The electrons' responses are plain r²SCAN's. The spectrum is of independent electrons on a finer mesh, with the empty bands raised by HSE06's shift. Tauc's line is fitted where α is 30,000 to 200,000 per cm, and no gap is given where it ends well below the cells' lowest transitions. The index is at 633 nm, from ε∞ in a finite field, with that spectrum's dispersion.", "check_against_measurements": {"summary": "Against measurements on dense films and bulk glasses of oxides and oxynitrides, this method's mean error, and its root-mean-square error in a change, were: density 1% low and 5% (45 cases); Young's modulus 18% low and 21% (29 cases); index 1% high and 3% (34 cases); dielectric constant κ 3% low and 37% (76 cases); Tauc gap 13% low and 23% (31 cases, and 1 with no value). Over amorphous materials of all sorts, they were 1% high and 2% for 50 bond lengths, and 1% high and 13% for 53 coordination numbers. No formation energy or thermal conductivity was compared.", "properties": {"density": {"bar": "met", "least_change_taken_as_resolved": "12%"}, "Young's modulus": {"bar": "missed, with an error in a change of 21% (23% among films), against a bar of 11% and 64% for predicting no change", "least_change_taken_as_resolved": "26%"}, "refractive index": {"bar": "missed, with an error in a change of 4.1% among films, against a bar of 3.5% and 19% for predicting no change", "least_change_taken_as_resolved": "7%"}, "dielectric constant κ": {"bar": "missed, with an error in a change of 37% (45% among films), against a bar of 15% and 90% for predicting no change", "least_change_taken_as_resolved": "57%"}, "Tauc gap": {"bar": "missed, with an error in a change of 23%, against a bar of 9% and 39% for predicting no change", "least_change_taken_as_resolved": "26%"}, "mean bond length": {"bar": "missed, with an error in a change of 2.7% among films, against a bar of 2% and 22% for predicting no change", "least_change_taken_as_resolved": "4%"}, "mean coordination number": {"bar": "missed, with an error in a change of 13% (15% among films), against a bar of 10% and 69% for predicting no change", "least_change_taken_as_resolved": "17%"}}}, "atoms_in_the_cell": {"O": 73, "Si": 4, "Ta": 26}, "density_g_per_cm3": 6.774, "youngs_modulus_gpa": 96.719, "mean_coordination": 5.533, "mean_bond_length_angstrom": 1.93, "formation_energy_ev_per_atom": -3.014, "static_dielectric_constant": 15.4, "refractive_index": 2.025, "tauc_gap_ev": 4.829, "bulk_modulus_gpa": 71.593, "shear_modulus_gpa": 37.934, "electronic_dielectric_constant": 3.938, "hse06_gap_between_levels_at_gamma_ev": 4.787, "failures": [], "structure_from_the_learned_potential": {"cubic_cell_side_angstrom": 11.525, "positions_angstrom": {"O": [[7.04, 0.042, 6.251], [11.009, 10.577, 3.203], [3.945, 6.149, 7.512], [5.874, 6.281, 2.968], [2.915, 7.994, 10.868], [0.109, 11.329, 6.473], [6.83, 2.679, 4.212], [2.794, 10.33, 9.358], [1.453, 5.767, 6.72], [7.363, 0.503, 2.398], [6.358, 2.649, 11.042], [5.761, 8.825, 1.757], [11.39, 8.691, 1.61], [9.308, 10.95, 9.616], [1.965, 10.136, 2.741], [0.231, 7.586, 10.213], [11.013, 1.289, 10.191], [3.29, 7.671, 2.665], [9.59, 8.684, 11.181], [0.887, 6.021, 0.567], [7.396, 5.263, 9.864], [9.043, 3.509, 10.214], [9.813, 5.608, 8.765], [2.519, 2.16, 3.523], [8.735, 9.217, 2.375], [5.627, 3.798, 8.361], [8.555, 6.893, 6.892], [5.761, 5.144, 5.672], [2.928, 3.638, 7.865], [0.574, 8.29, 4.161], [1.527, 3.444, 1.464], [2.238, 7.808, 8.285], [3.522, 2.676, 11.002], [3.94, 9.778, 4.551], [1.42, 0.745, 0.764], [1.186, 4.073, 4.704], [8.321, 4.885, 5.134], [7.775, 10.479, 0.229], [4.569, 10.687, 7.151], [4.813, 8.708, 9.113], [1.256, 1.345, 8.406], [5.196, 0.64, 4.567], [7.991, 4.913, 2.707], [9.057, 0.912, 4.771], [10.223, 6.817, 2.35], [4.787, 1.625, 1.984], [8.686, 9.655, 7.366], [9.716, 9.654, 5.032], [6.845, 10.314, 4.016], [9.616, 5.892, 11.402], [4.019, 1.154, 8.879], [8.154, 3.811, 7.611], [10.719, 5.853, 5.304], [1.259, 3.358, 10.463], [5.312, 6.892, 11.327], [10.403, 10.996, 0.56], [6.423, 8.726, 5.965], [10.869, 2.264, 1.688], [6.563, 10.61, 8.976], [10.705, 4.198, 3.216], [4.889, 3.963, 3.292], [1.279, 9.805, 11.409], [4.241, 2.971, 5.693], [2.753, 7.74, 5.621], [8.958, 7.474, 4.332], [10.958, 3.991, 6.817], [7.386, 1.54, 8.772], [3.116, 5.413, 10.122], [0.146, 10.047, 8.829], [0.093, 1.432, 4.146], [4.9, 11.439, 11.003], [9.628, 0.865, 7.554], [3.634, 5.512, 1.272]], "Si": [[9.278, 10.291, 11.12], [2.561, 6.908, 6.977], [0.412, 4.887, 5.859], [9.003, 5.165, 10.104]], "Ta": [[10.681, 11.489, 4.915], [11.133, 0.304, 8.498], [4.295, 2.274, 3.872], [7.189, 10.074, 2.006], [9.52, 5.543, 3.64], [2.461, 8.714, 3.929], [6.561, 4.646, 3.992], [4.128, 7.117, 9.882], [8.303, 8.462, 6.0], [4.587, 4.339, 6.977], [1.471, 8.986, 9.67], [7.254, 0.828, 4.252], [4.923, 1.648, 0.145], [2.638, 2.372, 9.137], [0.315, 2.095, 0.141], [10.807, 7.312, 0.259], [4.835, 7.045, 1.687], [10.367, 8.603, 3.387], [5.414, 10.334, 5.546], [7.279, 3.29, 9.416], [7.969, 11.382, 8.033], [2.235, 4.848, 0.203], [0.605, 10.573, 1.399], [9.322, 5.041, 6.99], [0.665, 2.946, 3.184], [4.628, 10.699, 9.108]]}}, "structure_relaxed_by_dft": {"cubic_cell_side_angstrom": 11.363, "positions_angstrom": {"O": [[7.022, 0.006, 6.093], [10.576, 10.489, 3.277], [3.967, 6.099, 7.554], [5.69, 6.353, 2.892], [3.106, 7.929, 10.961], [0.369, 10.847, 6.363], [6.542, 2.697, 4.007], [2.851, 10.22, 9.245], [1.491, 5.652, 6.695], [7.307, 0.566, 2.224], [6.277, 2.553, 10.861], [5.54, 8.788, 1.517], [11.072, 8.738, 1.655], [9.305, 10.829, 9.292], [1.793, 10.203, 2.98], [0.336, 7.554, 10.214], [10.748, 1.477, 9.636], [3.124, 7.713, 2.692], [9.516, 8.665, 10.95], [0.748, 5.942, 0.648], [7.284, 5.182, 9.531], [8.939, 3.516, 10.193], [9.764, 5.494, 8.593], [2.499, 2.054, 3.347], [8.445, 9.027, 2.299], [5.636, 3.578, 8.143], [8.259, 6.595, 6.798], [5.65, 5.15, 5.581], [2.951, 3.574, 7.891], [0.42, 8.213, 4.196], [1.076, 3.343, 1.303], [2.312, 7.691, 8.416], [3.422, 3.016, 11.003], [3.706, 9.783, 4.689], [1.759, 1.029, 10.869], [1.25, 4.032, 4.55], [8.207, 4.688, 4.989], [7.748, 10.439, 0.106], [4.608, 10.763, 7.205], [4.872, 8.574, 9.091], [1.418, 1.222, 8.141], [5.086, 0.719, 4.569], [7.813, 4.916, 2.558], [8.895, 1.057, 4.558], [10.112, 6.699, 2.359], [4.703, 1.658, 1.866], [8.493, 9.273, 7.397], [9.373, 9.498, 5.058], [6.561, 10.253, 3.819], [9.334, 5.956, 11.217], [4.121, 1.269, 9.303], [8.146, 3.578, 7.464], [10.603, 5.679, 5.175], [1.07, 3.413, 10.177], [5.273, 6.555, 11.153], [10.369, 11.104, 0.309], [6.183, 8.609, 5.861], [0.269, 1.18, 1.822], [6.601, 10.417, 8.923], [10.407, 3.796, 3.066], [4.695, 4.058, 3.17], [1.455, 9.871, 0.226], [4.061, 3.013, 5.551], [2.672, 7.673, 5.697], [8.724, 7.27, 4.291], [10.91, 3.82, 6.697], [7.556, 1.441, 8.646], [2.888, 5.451, 10.002], [0.304, 9.942, 8.969], [0.075, 1.429, 4.428], [4.965, 11.127, 11.061], [9.637, 0.507, 6.965], [3.416, 5.473, 1.335]], "Si": [[9.239, 10.255, 10.828], [2.536, 6.839, 7.059], [0.494, 4.77, 5.772], [8.869, 5.152, 9.91]], "Ta": [[10.426, 11.323, 5.108], [11.146, 0.183, 8.226], [4.284, 2.302, 3.733], [6.988, 10.01, 1.81], [9.388, 5.306, 3.521], [2.302, 8.651, 4.041], [6.361, 4.712, 3.86], [4.117, 6.944, 9.71], [8.032, 8.205, 5.962], [4.508, 4.257, 6.896], [1.642, 8.93, 9.945], [7.136, 0.856, 4.075], [4.743, 1.654, 11.362], [2.509, 2.34, 9.188], [0.265, 1.922, 11.247], [10.61, 7.254, 0.343], [4.612, 7.05, 1.57], [10.036, 8.496, 3.409], [5.268, 10.296, 5.533], [7.246, 3.173, 9.274], [7.917, 11.112, 7.837], [2.101, 4.748, 0.223], [0.462, 10.578, 1.673], [9.238, 4.86, 6.841], [0.692, 2.725, 3.206], [4.697, 10.526, 9.179]]}}, "run_times": ["melt and quench on the learned potential PET-MAD-S 1.6 (with VASP's single points, to correct its pressure), 5 runs (103 atoms): 3,853 to 8,124 s each on 4 vCPUs (AMD EPYC, Intel Xeon).", "r²SCAN+rVV10 relaxation in VASP, 6 runs (100 to 103 atoms): 278 to 2,925 s each on 16 vCPUs (AMD EPYC, Intel Xeon).", "r²SCAN response to a field in VASP, 4 runs (103 atoms): 1,064 to 2,013 s each on 16 vCPUs (AMD EPYC, Intel Xeon).", "r²SCAN response to a field in VASP (again, by damped steps, as the Born charges had missed their sum rule) (103 atoms): 3,496 s on 16 vCPUs (Intel Xeon).", "r²SCAN+rVV10 force constants in VASP, 4 runs (103 atoms): 669 to 1,070 s each on 16 vCPUs (AMD EPYC).", "r²SCAN+rVV10 elastic constants in VASP, 6 runs (100 to 103 atoms): 776 to 1,326 s each on 16 vCPUs (AMD EPYC, Intel Xeon).", "HSE06 levels in VASP, 4 runs (103 atoms): 207 to 348 s each on 16 vCPUs (AMD EPYC, Intel Xeon).", "r²SCAN optical spectrum in VASP, 4 runs (103 atoms): 545 to 918 s each on 16 vCPUs (AMD EPYC, Intel Xeon).", "melt and quench on the learned potential PET-MAD-S 1.6 (100 atoms): 5,148 s on 4 vCPUs (Intel Xeon)."]}